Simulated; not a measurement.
{"formula": "Ni2TiIn", "space_group": "Fm-3m", "property": "relaxed structure and ground state", "method": {"name": "r²SCANh", "program": "dft", "in_general": "The crystal is relaxed with density functional theory in a plane-wave PAW code, using r²SCANh, a hybrid of r²SCAN with a tenth of exact exchange, with spin. DFT starts from a learned potential's guess (PET-MAD or PET-OMat) where that lies near the starting structure, and from the starting structure too where the guess goes far. A few collinear magnetic orders are tried wherever a moment survives, and the relaxation keeps the starting symmetry unless such an order lowers it. All this is at 0 K, for perfectly ordered crystals, without zero-point energy, spin–orbit coupling, a Hubbard U or long-range dispersion forces. Here r²SCAN relaxes each crystal first and searches its magnetic orders. r²SCANh then relaxes it again on a coarser k-mesh, and its energy is corrected to the usual mesh by the change that r²SCAN shows between the two. That leaves an error of about 2 meV per atom in an insulator, and up to 20 in a metal. Where both functionals give a crystal no moments and a gap of over 0.15 eV, and r²SCAN shows that the coarser mesh displaces its structure, that is corrected in the same way.", "caveats": ["Elemental Ni's magnetic order and energy are in doubt, since its d orbitals have several states. In our tests in HSE06, a ferromagnet of lower symmetry lay 0.05 eV per atom below the cubic one that was compared."]}, "notes": ["r²SCANh began from r²SCAN's result, and ran on a coarser k-mesh. Its energy is corrected to the usual mesh by the change that r²SCAN shows between the two, which in a metal leaves it uncertain by 5 to 20 meV per atom.", "Elemental Ni's magnetic order and energy are in doubt, since its d orbitals have several states. In our tests in HSE06, a ferromagnet of lower symmetry lay 0.05 eV per atom below the cubic one that was compared."], "structure": {"cell": {"a": 6.048}, "sites": [["Ni", "8c", 0.25, 0.25, 0.25], ["Ti", "4a", 0, 0, 0], ["In", "4b", 0.5, 0.5, 0.5]], "relaxed_in": "r²SCANh", "starting_structure": "a calculated one from the Materials Project", "before_relaxation": {"space_group": "Fm-3m", "cell": {"a": 6.126}, "sites": [["Ni", "8c", 0.25, 0.25, 0.25], ["Ti", "4a", 0, 0, 0], ["In", "4b", 0.5, 0.5, 0.5]]}}, "values": {"volume_Å3_per_atom": 13.83, "density_g_per_cm3": 8.41, "band_gap_eV": 0.0, "magnetic_order": "none"}, "notes_on_the_results": {"notes": ["Relaxed Ni₂TiIn: space group Fm-3m, 4 atoms in the primitive cell, 13.83 Å³ per atom, 8.41 g/cm³", "Neighbours: Ni has 4 In at 2.62 Å, 4 Ti at 2.62 Å and 6 Ni at 3.02 Å. Ti has 8 Ni at 2.62 Å and 6 In at 3.02 Å. In has 8 Ni at 2.62 Å and 6 Ti at 3.02 Å.", "Formation energy: −0.388 eV per atom, from ferromagnetic fcc Ni (space group Fm-3m), hcp Ti (space group P6_3/mmc) and tetragonal In (space group I4/mmm).", "Magnetism: no moments. No lower state with moments came from a search in r²SCAN, or from a start with high spins in r²SCANh.", "r²SCAN had relaxed the crystal to 13.95 Å³ per atom.", "Band gap (r²SCANh): none, so it is a metal."]}, "run_times": {"this_calculation": ["r²SCAN single point, 16 runs: from 3 s (4 atoms, 8×8×8 k-mesh, light settings) to 17 s (8 atoms, 256 k-points, spin-polarised, light settings) on 4 vCPUs, summing to 1.9 min.", "r²SCAN single point (8 atoms, 256 k-points, spin-polarised, light settings): 3 s on 16 vCPUs (AMD EPYC).", "r²SCAN relaxation (4 atoms, 9×9×9 k-mesh, 5 steps): 9 s on 4 vCPUs (Intel Xeon Platinum 8259CL).", "r²SCAN relaxation (4 atoms, 16×16×16 k-mesh, 2 steps): 7 s on 16 vCPUs (Intel Xeon).", "r²SCANh single point, 3 runs (4 atoms, 7×7×7 k-mesh): from 22 s to 72 s (spin-polarised) on 16 vCPUs, summing to 2.4 min.", "r²SCANh relaxation (4 atoms, 7×7×7 k-mesh, 4 steps): 47 s on 16 vCPUs (AMD EPYC).", "Together these used 61 vCPU-minutes."]}}